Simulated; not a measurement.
{"formula": "BaTmAuTe3", "space_group": "Cmcm", "property": "effective masses", "method": {"name": "r²SCAN+rVV10 without spin–orbit coupling or phonons, as the bare bands' conductivity masses, averaged over each edge's carriers at 300 K", "program": "Our DFT code and BoltzTraP2 26.3.1", "known_error": "We have no test with 4f electrons in the core, and in our tests against HSE06 with spin–orbit coupling, r²SCAN's mean masses were 8% off for the electrons of 12 semiconductors and 13% off for the holes of nine, which were mostly too light."}, "notes": ["A carrier's mass is the harmonic mean over directions.", "The distance to the next band is the least at one k-point, among the states within 0.1 eV of the edge.", "Spin–orbit coupling on its heavy atoms can change the masses markedly.", "Real 4f levels, which are left out, can lie within the gap, and then take the place of a band edge.", "Coordinates of k are in the reciprocal axes of the conventional cell.", "The remaining notes are on the crystal's structure and ground state.", "Tm is calculated as trivalent, with its 4f electrons held in the core, so their moment and levels are left out. Its PAW file is pslibrary's, regenerated with an added f projector that was set by agreement with VASP.", "Tm's empty 4f level may really lie below the conduction band, and narrow the gap.", "Without spin–orbit coupling, a narrow gap in r²SCAN+rVV10 of a compound of Sb, Te, Hg or Tl can be too wide as well as too narrow.", "With spin–orbit coupling a gap in r²SCAN+rVV10 is usually too narrow, so it needn't be nearer the real one than the gap without.", "The ground state's values with spin–orbit coupling are our DFT code's without it, plus the changes that VASP finds in r²SCAN, since our DFT code can't add it with our PAW files that hold 4f electrons in the core."], "caution": "The crystal's structure or ground state is in some doubt; see the notes after the results.", "values": {"electron_mass_mₑ": 0.65, "electron_masses_by_direction_mₑ": {"along a": 0.32, "along c": 1.2, "along b": 1.7}, "electron_density_of_states_mass_mₑ": 0.95, "effective_density_of_conduction_states_at_300_K_per_cm3": 2.3e+19, "conduction_bottom_at": "zone-boundary point k = (0, 1, 0)", "distance_to_the_next_conduction_band_eV": 0.11, "hole_mass_mₑ": 0.37, "hole_masses_by_direction_mₑ": {"along a": 0.18, "along c": 0.69, "along b": 0.94}, "hole_density_of_states_mass_mₑ": 0.45, "effective_density_of_valence_states_at_300_K_per_cm3": 7.6e+18, "valence_top_at": "Γ", "distance_to_the_next_valence_band_eV": 0.11}, "structure": {"cell": {"a": 4.424, "b": 14.883, "c": 11.32}, "sites": [["Ba", "4c", 0, 0.2413, 0.25], ["Tm", "4a", 0, 0, 0], ["Au", "4c", 0, 0.5372, 0.25], ["Te", "4c", 0, 0.9221, 0.25], ["Te", "8f", 0, 0.3613, 0.5475]], "relaxed_in": "r²SCAN+rVV10", "starting_structure": "a calculated one from the Alexandria database"}, "ground_state": {"method": "r²SCAN+rVV10", "program": "our DFT code", "energy_above_hull_meV_per_atom": 1, "magnetic_order_without_4f_moments": "none"}, "notes_on_the_results": {"notes": ["The remaining notes are on the crystal's structure and ground state.", "The ground state's band edges weren't searched for again with spin–orbit coupling, so its gap with that may be too wide."]}, "run_times": {"this_property": ["Our DFT code, r²SCAN+rVV10 single point with band energies, 6 runs (12 atoms, 80 k-points): from 13 s (bands at 52 k-points) to 50 s (bands at 320 k-points) on 16 vCPUs (Intel Xeon), summing to 3.0 min.", "BoltzTraP2, band interpolation and Boltzmann transport (12 atoms, 5 bands, 353 irreducible k-points): 17 s on 4 vCPUs (AMD EPYC).", "Together these used 49 vCPU-minutes."]}}